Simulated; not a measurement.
{"subject": "InAs with F on 3.12% of the As sites (5.6×10²⁰ cm⁻³)", "series": ["Dopants on 3.12% of the As sites of InAs (5.6×10²⁰ cm⁻³)", "F on As in InAs"], "host": {"name": "InAs", "space_group": "F-43m", "conventional_vectors_ang": {"a": [6.082, 0.0, 0.0], "b": [0.0, 6.082, 0.0], "c": [0.0, 0.0, 6.082]}, "about": "Its lattice was relaxed beforehand in our DFT code, with r²SCAN+rVV10.", "conduction_edge_at": "Γ", "valence_edge_at": "Γ"}, "cell": {"about": "One neutral dopant in a periodic cell with the undoped lattice, so the dopants form an ordered array, all of them substitutional, with no pairs, clusters or compensating defects. It doesn't show whether so much can be dissolved, or how much of it would be active in a real sample. In particular, one neutral dopant can't form a negative DX centre by taking another's electron.", "formula": "In32As31F", "nearest_dopants_apart_ang": 12.2, "vectors_ang": [[12.165, 0.0, 0.0], [0.0, 12.165, 0.0], [0.0, 0.0, 12.165]]}, "structure": {"method": "r²SCAN in VASP 6.6.1 (our patched build), on a k-mesh of 3×3×3, through Γ, with our own optimiser. PBEsol first relaxed 6 starts with no symmetry in a cell of 64 atoms: the dopant on its site, with its neighbours moved out or in, with a bond broken in either of two ways, and shaken. r²SCAN then relaxed the lowest few there, each with the symmetry that it nearly had, and the best once more with no symmetry and a bond stretched. That search was repeated in a cell of 32 atoms, where free electrons cost more, and its best form, if new, was tried too. A form with less symmetry is taken only if it's lower by about 0.03 eV. In r²SCAN, a dopant whose valence differs from the replaced atom's began with a moment, and unless one is given lost it, or was lower without it. A hybrid's own relaxation, which wasn't run, might trap a carrier that this leaves free. This form came from a further start in r²SCAN, with one or two bonds broken and no moment.", "known_error": "The search can miss a lower form for a dopant with two or more spare electrons. ", "site": "As site, beside 4 In", "point_group": "mm2", "keeps_the_site's_symmetry": false, "dopant's_move_ang": 1.24, "bonds_ang": ["In 2.217", "In 2.217", "In 3.162", "In 3.162"], "the_replaced_atom's_bonds_ang": ["In 2.634", "In 2.634", "In 2.634", "In 2.634"], "atoms_near_the_dopant_ang": ["F 0.000 0.000 0.000", "In -0.518 1.525 1.524", "In -0.518 -1.524 -1.525", "In 2.759 -1.093 1.093", "In 2.759 1.093 -1.093", "As -1.864 -0.053 3.088", "As -1.864 0.053 -3.088", "As -1.864 3.088 -0.053", "As -1.864 -3.088 0.053", "In -3.392 -1.527 1.527", "In -3.392 1.527 -1.527"], "other_forms": [{"energy_over_it_eV": 0.35, "site": "As site, beside 4 In", "point_group": "3m", "keeps_the_site's_symmetry": false, "dopant's_move_ang": 1.04, "bonds_ang": ["In 2.375", "In 2.375", "In 2.375", "In 3.127"]}, {"energy_over_it_eV": 0.68, "site": "As site, beside 4 In", "point_group": "-43m", "keeps_the_site's_symmetry": true, "dopant's_move_ang": 0.0, "bonds_ang": ["In 2.461", "In 2.461", "In 2.461", "In 2.461"]}]}, "lattice_strain": {"method": "r²SCAN in VASP 6.6.1 (our patched build): the doped cell's stress, less the undoped cell's and corrected for the plane waves' cutoff and the forces left on its atoms, over the host's stiffness. This is the strain that would free the cell, to first order, averaged over the dopant's orientations. It includes the free carriers' own effect. The bands below are at the undoped lattice, and the gap's further change is the undoped host's under this strain, in r²SCAN.", "known_error": "Against measured lattices, for 17 dopants in Si, Ge, diamond, GaAs, GaSb and two oxides, the median error in the strain over the dopants' density was 0.25 Å³, or 9%, with every sign right, which passed our check. In those oxides, Nb's in SrTiO₃ was 1% too large, and Sn's in In₂O₃ 37% too small. It has no layered host.", "mean_linear_strain_percent": -0.307, "linear_strain_over_the_dopants'_density_ang3": -5.52, "gap's_further_change_eV": 0.051}, "bands": {"method": "Each method is a self-consistent run in VASP 6.6.1 (our patched build) on the structure above, with a Gaussian smearing of 0.08 eV and no spin–orbit coupling. Our own script unfolds its orbitals by projecting them on the host's Bloch states. A doped cell's band edge is where most of the weight of the host's edge state has gone, so the dopant's own states may lie in the gap beyond it. Where the dopant splits degenerate states, an edge or valley is the mean of those that fold onto one k-point of the cell. Changes are from the same cell with no dopant, and an edge's own shift is against the mean potential at the cores of the host's atoms beyond the dopant's neighbours. A share on an atom is that of the weight within all the atoms' spheres. Carriers count as free where over half of their orbital (or 35%, if that gives a whole number of them) lies on the host's few states nearest the edge, or nearly all on its nearest dozen, and the edge itself holds some. Two filled orbitals that share one such state evenly count as one. The plane waves reach 430 eV, with the PAW files As_GW, F and In_d_GW. The array folds host states near the conduction edge onto each other, and the dopant's self-consistent potential mixes them. The scattering potential is the root-mean-square matrix element between those that first become nearly level, about 1.27 eV from the edge and 0.90 Å⁻¹ apart, times the cell's volume. Where a second band is nearly level at the same wavevector, the mean includes the element with it too, which may be zero by symmetry. In the Born approximation the rate of scattering between them goes as its square. It isn't a mobility, and says nothing of scattering between other states. It's left out where the dopant mixes them strongly with further levels.", "known_error": "Which of a dopant's carriers are bound, and its own levels, weren't checked against measurements, and one dopant in a cell can't be a mixture of charge states. Mo on 6.25% of In₂O₃'s In sites has no free electrons here in HSE06, though measured Mo-doped films have 2 to 5×10²⁰ cm⁻³. In our tests on F in ZnO and Al in Si, a cutoff of 620 eV with finer grids moved the meta-GGAs' change of gap, Fermi level and mass by at most 1%. For Al in 54 atoms of Si, a finer k-mesh moved HSE06's by 3%, 1% and under 1%. The array's shape matters. For 147 dopants in two shapes of cell, scaled to one concentration, r²SCAN's change of gap differed by a median of 0.012 eV (28% of it), and for one in ten by over 0.04 eV, or more than its own size. ", "r²SCAN, a meta-GGA": {"k_mesh": "3×3×3, through Γ", "spin": "It was run without spin.", "outcome": "It gives no free carriers.", "gap_change_eV": 0.406, "conduction_edge": {"shift_eV": 0.326, "weight_kept_percent": 68, "on_the_dopant_percent": 0.4, "split_between": [{"shift_eV": -0.995, "weight_percent": 10}, {"shift_eV": 0.326, "weight_percent": 68}]}, "valence_edge": {"shift_eV": -0.081, "weight_kept_percent": 85, "on_the_dopant_percent": 0.3, "split_between": [{"shift_eV": -0.105, "weight_percent": 57}, {"shift_eV": -0.031, "weight_percent": 29}]}, "gap_between_the_cell's_filled_and_empty_bands_at_the_k_points_run_eV": 0.491, "scattering_potential_for_electrons_eV_ang3": 140.0}, "TASK, a meta-GGA made for band gaps": {"k_mesh": "3×3×3, through Γ", "spin": "It was run without spin.", "outcome": "It gives no free carriers.", "gap_change_eV": 0.328, "conduction_edge": {"shift_eV": 0.257, "weight_kept_percent": 79, "on_the_dopant_percent": 0.3, "split_between": [{"shift_eV": -1.495, "weight_percent": 10}, {"shift_eV": 0.257, "weight_percent": 79}]}, "valence_edge": {"shift_eV": -0.071, "weight_kept_percent": 88, "on_the_dopant_percent": 0.2, "split_between": [{"shift_eV": -0.106, "weight_percent": 57}, {"shift_eV": -0.003, "weight_percent": 30}]}, "gap_between_the_cell's_filled_and_empty_bands_at_the_k_points_run_eV": 0.934, "conduction_band_at_the_level_that_one_electron_for_each_dopant_would_reach": {"slope_over_the_undoped_band's": 0.9, "at_each_pair_of_k_points": [1.0, 0.87, 0.87], "with_only_the_seven_nearest_put_down_to_the_array": 0.87, "with_the_array's_own_slowing": 0.84, "weight_kept_percent": 75, "on_the_dopant_percent": 0.2, "on_the_replaced_atom_when_undoped_percent": 1.2}, "scattering_potential_for_electrons_eV_ang3": 130.0, "notes": ["The cell's own gap is narrower than that between these edges, since other states lie between them."]}, "LAK, a meta-GGA made for gaps and bonding": {"k_mesh": "3×3×3, through Γ", "spin": "It was run without spin.", "outcome": "It gives no free carriers.", "gap_change_eV": 0.313, "conduction_edge": {"shift_eV": 0.246, "weight_kept_percent": 77, "on_the_dopant_percent": 0.3, "split_between": [{"shift_eV": -1.368, "weight_percent": 11}, {"shift_eV": 0.246, "weight_percent": 76}]}, "valence_edge": {"shift_eV": -0.067, "weight_kept_percent": 87, "on_the_dopant_percent": 0.3, "split_between": [{"shift_eV": -0.098, "weight_percent": 57}, {"shift_eV": -0.009, "weight_percent": 30}]}, "gap_between_the_cell's_filled_and_empty_bands_at_the_k_points_run_eV": 0.848, "conduction_band_at_the_level_that_one_electron_for_each_dopant_would_reach": {"slope_over_the_undoped_band's": 0.84, "at_each_pair_of_k_points": [0.79, 0.81, 0.9], "with_only_the_seven_nearest_put_down_to_the_array": 0.82, "with_the_array's_own_slowing": 0.74, "weight_kept_percent": 61, "on_the_dopant_percent": 0.2, "on_the_replaced_atom_when_undoped_percent": 1.2}, "notes": ["The cell's own gap is narrower than that between these edges, since other states lie between them."]}, "no_result": {"HSE06": "It wasn't run in this cell."}}, "run_times": ["PBEsol relaxation of a doped cell in VASP, 6 runs (64 atoms): 184 to 575 s each on 16 vCPUs (AMD EPYC, Intel Xeon).", "r²SCAN relaxation of a doped cell in VASP, 10 runs (32 to 64 atoms): 520 to 4,288 s each on 32 vCPUs (AMD EPYC, Intel Xeon).", "PBEsol relaxation of a doped cell in VASP, 6 runs (32 atoms): 232 to 437 s each on 8 vCPUs (AMD EPYC, Intel Xeon).", "r²SCAN relaxation of a doped cell in VASP, 4 runs (32 atoms): 464 to 1,599 s each on 16 vCPUs (AMD EPYC, Intel Xeon).", "r²SCAN bands of the doped cell in VASP (64 atoms): 1,427 s on 32 vCPUs (Intel Xeon).", "r²SCAN bands of the undoped cell in VASP (64 atoms): 767 s on 32 vCPUs (Intel Xeon).", "TASK bands of the doped cell in VASP (64 atoms): 1,418 s on 32 vCPUs (Intel Xeon).", "TASK bands of the undoped cell in VASP (64 atoms): 832 s on 32 vCPUs (AMD EPYC).", "LAK bands of the doped cell in VASP (64 atoms): 1,384 s on 32 vCPUs (AMD EPYC).", "LAK bands of the undoped cell in VASP (64 atoms): 1,065 s on 32 vCPUs (Intel Xeon).", "r²SCAN stress of the doped cell in VASP (64 atoms): 1,356 s on 32 vCPUs (AMD EPYC).", "r²SCAN stress of the undoped cell in VASP (64 atoms): 1,098 s on 32 vCPUs (AMD EPYC)."]}